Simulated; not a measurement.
{"formula": "MnInSn2S5", "space_group": "P2_1", "property": "Mössbauer parameters", "of": {"nucleus": "119Sn"}, "method": {"name": "r²SCAN+rVV10", "program": "dft", "known_error": "In our tests its isomer shifts missed 27 measured ones by 0.12 mm/s on average, and its splittings were typically a quarter off, and too large for tin(II)."}, "notes": ["The parameters are for atoms at rest. Velocities are for the γ ray of 23.87 keV. The splitting has the sign of eQVzz, for the excited level's tabulated quadrupole moment Q of −132 mb (Stone, IAEA, INDC(NDS)-0833, 2021). A site's number counts its element's sites in the structure's order.", "The hyperfine field rests on the calculated magnetic order, leaves out its orbital and dipolar parts, and isn't given as a value. At Sb in Pd₂MnSb it was 15% too large (Phys. Rev. C 13, OSTI 7362589).", "The isomer shift is against CaSnO₃ or SnO₂, from the density at the nucleus by a straight line that is fitted to the measured shifts of 27 sites. How well it ranks similar crystals hasn't been tested.", "Spin–orbit coupling is left out, which can move the gradients at and beside In and Sn. In our tests it moved some heavy elements' by next to nothing, and Bi's in Bi₂Se₃ by over half.", "The gradients are those of the magnetic state, whose order, uneven filling of the orbitals or slight distortion can give a site a gradient or an asymmetry that the structure's symmetry forbids.", "The remaining notes are on the crystal's structure and ground state.", "Without a U, the gap in r²SCAN+rVV10 of a compound with moments on an open d shell can be several times too narrow.", "r²SCAN+rVV10 can choose the wrong magnetic order, or give one to a crystal that really has none."], "values": {"sites": {"Sn1": {"isomer_shift_mm_per_s": 2.45, "quadrupole_splitting_mm_per_s": 1.68, "Vzz_1e21_V_per_m2": -19.7, "asymmetry": 0.41, "Vzz_axis": "towards a neighbouring Mn", "contact_hyperfine_field_T": null}, "Sn2": {"isomer_shift_mm_per_s": 3.44, "quadrupole_splitting_mm_per_s": -1.44, "Vzz_1e21_V_per_m2": 15.8, "asymmetry": 0.8, "Vzz_axis": "at 85° to its shortest bond (to S)", "contact_hyperfine_field_T": null}}, "mean_isomer_shift_mm_per_s": 2.95}, "structure": {"cell": {"a": 3.763, "b": 13.589, "c": 8.516, "beta": 96.21}, "sites": [["Mn", "2a", 0.201, 0, 0.3165], ["In", "2a", 0.3214, 0.3311, 0.8965], ["Sn", "2a", 0.0934, 0.668, 0.8284], ["Sn", "2a", 0.1866, 0.5224, 0.3141], ["S", "2a", 0.1755, 0.6956, 0.1278], ["S", "2a", 0.1793, 0.9589, 0.0509], ["S", "2a", 0.2733, 0.1103, 0.5274], ["S", "2a", 0.2946, 0.4037, 0.6096], ["S", "2a", 0.4183, 0.2895, 0.2078]], "relaxed_in": "r²SCAN+rVV10", "starting_structure": "a calculated one from the Alexandria database"}, "ground_state": {"method": "r²SCAN+rVV10", "program": "dft", "energy_above_hull_meV_per_atom": 110, "magnetic_order": "antiferromagnetic"}, "notes_on_the_results": {"notes": ["At Sn1 the calculation gives a contact hyperfine field of size 50.2 T.", "At Sn2 the calculation gives a contact hyperfine field of size 15.4 T.", "By Löwdin's projections, Sn1's valence shell holds 1.56 s and 2.01 p electrons, of which the p orbital along the axis of Vzz holds 0.85 electrons, and the two across it 0.58 each on average; Sn2's valence shell holds 1.81 s and 1.69 p electrons, of which the p orbital along the axis of Vzz holds 0.49 electrons, and the two across it 0.60 each on average. These counts move charge from anions to cations, so they compare only between sites with like neighbours, and to about 0.03 electron. In our tests such counts followed large changes of a gradient, but not always those of about 10%. In a few test crystals an s electron was worth about +3.6 mm/s of shift, and a p electron −0.4.", "The remaining notes are on the crystal's structure and ground state.", "The crystal's relaxation began in space group Cmc2_1 with 18 atoms in the primitive cell, and didn't keep that symmetry."]}, "run_times": {"this_property": ["r²SCAN+rVV10 single point with electric field gradients (36 atoms, 60 k-points, spin-polarised): 4.3 min on 16 vCPUs (Intel Xeon).", "r²SCAN+rVV10 single point (36 atoms, 60 k-points, spin-polarised): 2.3 min on 16 vCPUs (Intel Xeon).", "Together these used 1.8 vCPU-hours."]}}